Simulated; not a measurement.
{"formula": "MgAu2Zn", "space_group": "Fm-3m", "property": "Mössbauer parameters", "of": {"nucleus": "197Au"}, "method": {"name": "r²SCAN", "program": "dft", "known_error": "In our tests on ten salts, and no alloy, its splittings missed the measured ones by 0.4 mm/s on average, and by as much where they were small."}, "notes": ["The parameters are for atoms at rest. They are calculated with harder PAW data than usual. Velocities are for the γ ray of 77.3 keV.", "The line was fitted to shifts from −1.47 to +2.45 mm/s, so one outside that range may be further off.", "The values leave out spin–orbit coupling."], "structure": {"cell": {"a": 6.406}, "sites": [["Mg", "4a", 0, 0, 0], ["Au", "8c", 0.25, 0.25, 0.25], ["Zn", "4b", 0.5, 0.5, 0.5]], "relaxed_in": "r²SCAN", "starting_structure": "a calculated one from the Alexandria database"}, "values": {"sites": {"Au": {"isomer_shift_mm_per_s": null, "quadrupole_splitting_mm_per_s": 0}}}, "ground_state": {"method": "r²SCAN", "program": "dft", "energy_above_hull_meV_per_atom": 0, "magnetic_order": "none"}, "notes_on_the_results": {"notes": ["At Au the isomer shift comes out as +3.16 mm/s.", "By Löwdin's projections, Au's d orbitals hold 9.82 electrons. These counts move charge from anions to cations, so they compare only between sites with like neighbours, and to about 0.03 electron.", "The isomer shift is against a source in Pt, from the density at the nucleus by a straight line that is fitted to the measured shifts of 12 sites. It misses those by nearly a fifth of their range, so the shift isn't given as a value."]}, "run_times": {"this_property": ["r²SCAN single point with electric field gradients, 2 runs (4 atoms, 800 eV cutoff): 21 s (18×18×18 k-mesh) and 40 s (25×25×25 k-mesh) on 4 vCPUs (AMD EPYC).", "r²SCAN single point (4 atoms, 15×15×15 k-mesh): 8 s on 4 vCPUs (AMD EPYC).", "Together these used 4.6 vCPU-minutes."]}}